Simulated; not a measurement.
{"formula": "BiBr", "space_group": "C2/m", "property": "dielectric response", "method": {"name": "r²SCAN perturbation theory for the field, and r²SCAN+rVV10 finite displacements for the vibrations, at 0 K", "program": "dft", "known_error": "In our tests of r²SCAN on salts of Pb or Bi, without spin–orbit coupling, the static permittivity was typically 17% from the measured one and up to 68% (12 crystals), and no electronic permittivity under 10 was compared with a measurement."}, "notes": ["The indices and the reflectance, at normal incidence, hold well below the gap and above the vibrations, and the polarisability is by Clausius and Mossotti's relation. A single permittivity is a mean over directions, and the single index and the reflectance follow from the mean electronic permittivity. The principal indices are listed lowest first, and the birefringence is their spread.", "Tensors have x along a and y in the plane of a and b, and a Born tensor is that of the atom at its site's listed position, with a row for each direction of the field. An element's sites are numbered in the structure's order.", "The listed frequencies are harmonic, at Γ and transverse, with each degenerate set given once. Stability away from Γ wasn't calculated.", "The remaining notes are on the crystal's structure and ground state.", "Without spin–orbit coupling, the gap in r²SCAN+rVV10 of a compound of Pb, Bi or Po can be far wider than the real one, as it is in PbTe and Bi₂Te₃.", "With spin–orbit coupling a gap in r²SCAN+rVV10 is usually too narrow, so it needn't be nearer the real one than the gap without."], "caution": "Some of these results are doubtful; see the notes after them.", "values": {"static_permittivity": 19.1, "electronic_permittivity": 7.9, "ionic_permittivity": 11.2, "refractive_index": 2.81, "principal_refractive_indices": [2.605, 2.666, 3.131], "birefringence": 0.526, "reflectance_below_the_gap": 0.226, "electronic_polarisability_Å3_per_formula_unit": 11.5, "static_permittivity_tensor": [[9.3, 0, 0.12], [0, 38.5, 0], [0.12, 0, 9.45]], "electronic_permittivity_tensor": [[6.79, 0, 0.04], [0, 9.8, 0], [0.04, 0, 7.1]], "born_charges_e": [{"site": "Bi1", "mean": 3.26, "tensor": [[2.86, 0, -0.06], [0, 5.4, 0], [-0.47, 0, 1.53]]}, {"site": "Bi2", "mean": 0.46, "tensor": [[0.43, 0, 0.33], [0, 0.53, 0], [-0.13, 0, 0.41]]}, {"site": "Bi3", "mean": 0.39, "tensor": [[0.39, 0, -0.39], [0, 0.45, 0], [0.11, 0, 0.31]]}, {"site": "Bi4", "mean": 3.16, "tensor": [[2.61, 0, 0.15], [0, 5.43, 0], [0.64, 0, 1.45]]}, {"site": "Br1", "mean": -1.85, "tensor": [[-1.48, 0, -0.47], [0, -2.7, 0], [-0.79, 0, -1.36]]}, {"site": "Br2", "mean": -1.78, "tensor": [[-1.37, 0, 0.47], [0, -2.75, 0], [0.77, 0, -1.22]]}, {"site": "Br3", "mean": -1.8, "tensor": [[-1.73, 0, 0.26], [0, -3.15, 0], [0.09, 0, -0.53]]}, {"site": "Br4", "mean": -1.84, "tensor": [[-1.72, 0, -0.28], [0, -3.2, 0], [-0.22, 0, -0.6]]}], "infrared_active_frequencies_cm-1": [9, 14, 26, 36, 40, 41, 43, 53, 56, 66, 69, 75, 82, 115, 116, 121, 125, 137, 141, 143, 144], "permittivity_that_each_adds": [0.18, 0.07, 0.04, 0.06, 0.0, 0.02, 0.02, 0.06, 0.22, 5.25, 4.08, 0.35, 0.01, 0.05, 0.04, 0.02, 0.02, 0.42, 0.08, 0.15, 0.04], "other_optical_frequencies_cm-1": [18, 26, 29, 29, 44, 46, 57, 60, 66, 69, 77, 80, 115, 116, 120, 122, 123, 126, 136, 136, 140, 144, 144, 149], "highest_polar_longitudinal_frequency_cm-1": 157}, "structure": {"cell": {"a": 13.512, "b": 4.234, "c": 20.27, "beta": 107.04}, "sites": [["Bi", "4i", 0.0757, 0, 0.3469], ["Bi", "4i", 0.17, 0, 0.9972], ["Bi", "4i", 0.1725, 0, 0.5031], ["Bi", "4i", 0.2074, 0, 0.1528], ["Br", "4i", 0.1364, 0, 0.8145], ["Br", "4i", 0.2972, 0, 0.6858], ["Br", "4i", 0.4443, 0, 0.3736], ["Br", "4i", 0.4486, 0, 0.8817]], "relaxed_in": "r²SCAN+rVV10", "starting_structure": "a measured one from the Crystallography Open Database"}, "ground_state": {"method": "r²SCAN+rVV10", "program": "dft", "energy_above_hull_meV_per_atom": 13, "magnetic_order": "none"}, "notes_on_the_results": {"notes": ["The least direct gap is only 0.74 eV in r²SCAN+rVV10, whose gaps are usually too narrow, and spin–orbit coupling is left out, so the electronic permittivity and the figures that follow from it may be far off.", "Of the 11.2 that the ions add to the mean permittivity, 5.25 comes from the vibration at 66 cm⁻¹ (kinetic energy 64% Br and 36% Bi) and 4.08 from that at 69 cm⁻¹ (61% Br and 39% Bi). The lowest vibration that adds 0.1 or more is at 9 cm⁻¹ (75% Bi and 25% Br), and adds 0.18. The polar vibrations' mean frequency, weighted by what each adds and taken over inverse squares, is 48 cm⁻¹.", "The lowest optical vibration's kinetic energy is 75% Bi and 25% Br, and the highest one's 54% Br and 46% Bi.", "The lowest frequency is too near zero to tell whether the crystal would distort, since for such a vibration a real one under 20 cm⁻¹ can't be told from an imaginary one.", "Spin–orbit coupling closes the gap in r²SCAN+rVV10, so these values, which leave it out, may be far off.", "The structure's symmetry forbids piezoelectricity."]}, "run_times": {"this_property": ["r²SCAN+rVV10 finite-difference Γ-point phonons with their ground state (16 atoms, 90 k-points): 11 min on 16 vCPUs (Intel Xeon).", "r²SCAN DFPT permittivity and Born charges with their ground state (16 atoms, 90 k-points, 375-point k-mesh for the density and further k-points of its own for the field's response): 12 min on 16 vCPUs (AMD EPYC).", "Together these used 6.2 vCPU-hours."]}}